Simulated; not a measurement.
{"formula": "Cu3N", "space_group": "Pm-3m", "property": "relaxed structure and ground state", "method": {"name": "optB86b-vdW", "program": "VASP 6.6.1", "in_general": "The crystal is relaxed with density functional theory in VASP, a plane-wave PAW code, using optB86b-vdW, a nonlocal van der Waals functional, with spin. DFT starts from a learned potential's guess (PET-MAD or PET-OMat) where that lies near the starting structure, and from the starting structure too where the guess goes far. A few collinear magnetic orders are tried wherever a moment survives, and the relaxation keeps the starting symmetry unless such an order lowers it. All this is at 0 K, for perfectly ordered crystals, without zero-point energy, spin–orbit coupling or a Hubbard U. VASP gives the energies, forces and stresses, and our own optimiser moves the atoms and the cell, with the stress corrected for the finite cutoff."}, "structure": {"cell": {"a": 3.803}, "sites": [["Cu", "3c", 0, 0.5, 0.5], ["N", "1b", 0.5, 0.5, 0.5]], "relaxed_in": "optB86b-vdW", "starting_structure": "a measured one from the Crystallography Open Database", "before_relaxation": {"space_group": "Pm-3m", "cell": {"a": 3.814}, "sites": [["Cu", "3c", 0, 0.5, 0.5], ["N", "1b", 0.5, 0.5, 0.5]]}}, "values": {"volume_Å3_per_atom": 13.75, "density_g_per_cm3": 6.18, "formation_energy_eV_per_atom": 0.258, "band_gap_eV": 0.21, "least_direct_gap_eV": 0.74, "magnetic_order": "none"}, "measured": ["Measured at an unlisted temperature: a = 3.814 Å (Zachwieja and Jacobs, Journal of the Less-Common Metals 161, 175, 1990; COD 1536894). The relaxed volume is 0.9% smaller."], "notes_on_the_results": {"notes": ["Relaxed Cu₃N: space group Pm-3m, 4 atoms in the primitive cell, 13.75 Å³ per atom, 6.18 g/cm³", "Neighbours: Cu has 2 N at 1.90 Å (180° apart) and 8 Cu at 2.69 Å. N has 6 Cu at 1.90 Å [NCu₆ octahedron].", "Formation energy: 0.258 eV per atom, from fcc Cu (space group Fm-3m) and N₂ molecules.", "Magnetism: no moments survive from a start with parallel spins.", "Band gap (optB86b-vdW): 0.21 eV, indirect, from R to M. The least direct gap is 0.74 eV, at a point near k = (0.5, 0.5, 0.25). Here k is in the reciprocal axes of the conventional cell."]}, "run_times": {"this_calculation": ["VASP, optB86b-vdW single point, 2 runs (4 atoms): 13 s (5×5×5 k-mesh, spin-polarised, light settings) and 16 s (500 k-points) on 16 vCPUs (AMD EPYC).", "The learned potential PET-OMat, finite-difference Hessian to precondition DFT's relaxation (4 atoms): 8 s on 4 vCPUs (Intel Xeon).", "VASP, optB86b-vdW relaxation (4 atoms, 5×5×5 k-mesh, 3 steps): 24 s on 16 vCPUs (AMD EPYC).", "VASP, optB86b-vdW single point with band energies (4 atoms, 500 k-points, bands at 99 k-points): 27 s on 16 vCPUs (AMD EPYC).", "Together these used 22 vCPU-minutes."]}}